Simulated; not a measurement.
{"formula": "La2Rh3Pt", "space_group": "R-3m", "property": "relaxed structure and formation energy", "method": {"name": "r²SCAN", "program": "dft", "known_error": "On alloys and other crystals with few anions or none in our tests, it missed measured formation enthalpies by 0.05 eV per atom and volumes by 1.5% on average. Its competing phases and elements may have used any of our builds. Put on one zero, their energies agreed within 0.13 meV per atom in nine of ten, but about one magnetic run in fifty ended in another state."}, "notes": ["A learned potential took the relaxation's first steps, and DFT finished it. No distortion of lower symmetry was looked for, except any that an order of spins or orbitals brings, so the crystal may be unstable against one.", "The values with spin–orbit coupling rest on a further run, with no atom moved. All the others leave it out.", "The hull is built from a list of measured and predicted phases of these elements, in the same method. Most of those were relaxed by a learned potential and then loosely by DFT, which in a few left the potential's cell as it was.", "In our tests the cohesive energies of 22 transition metals missed by 0.4 eV per atom on average, and a compound carries its elements' errors in proportion.", "The states at the Fermi level are averaged over about 0.1 eV.", "The formation energy is relative to double hcp La, fcc Rh and fcc Pt.", "Our list of phases has no other structure of this formula, so none was compared."], "values": {"formation_energy_eV_per_atom": -0.866, "energy_above_hull_meV_per_atom": 0, "cohesive_energy_eV_per_atom": 5.84, "band_gap_eV": 0.0, "states_at_fermi_level_per_eV_per_atom": 0.57, "unenhanced_sommerfeld_coefficient_mJ_per_K2_per_mol_of_atoms": 1.34, "density_g_per_cm3": 11.41, "volume_Å3_per_atom": 18.96, "magnetic_order": "none", "formation_energy_with_spin_orbit_eV_per_atom": -0.861, "band_gap_with_spin_orbit_eV": 0.0, "states_at_fermi_level_with_spin_orbit_per_eV_per_atom": 0.56, "dimensions_of_bonding": 3, "is_polar": false, "nearest_neighbours_Å": {"Rh–Pt": 2.71, "La–Rh": 3.18}, "neighbours": {"La": "9 Rh (3 at 3.18 and 6 at 3.19 Å), 3 Pt at 3.20 Å and 4 La (1 at 3.29 and 3 at 3.34 Å)", "Rh": "2 Pt at 2.71 Å, 4 Rh at 2.73 Å and 6 La (2 at 3.18 and 4 at 3.19 Å) [icosahedron]", "Pt": "6 Rh at 2.71 Å and 6 La at 3.20 Å [icosahedron]"}, "lowest_mixture_of_other_formulas": [{"formula": "LaRh2", "space_group": "Fd-3m", "share_of_atoms": 0.5, "formation_energy_eV_per_atom": -0.731, "structure_is_from": "the Materials Project"}, {"formula": "LaRhPt", "space_group": "Imma", "share_of_atoms": 0.5, "formation_energy_eV_per_atom": -0.974, "structure_is_by_analogy": true}], "energy_above_that_mixture_meV_per_atom": -13}, "structure": {"cell": {"a": 5.46, "c": 13.219}, "sites": [["La", "6c", 0, 0, 0.3755], ["Rh", "9d", 0.5, 0, 0.5], ["Pt", "3a", 0, 0, 0]], "relaxed_in": "r²SCAN", "before_relaxation": {"source": "a calculated one from the Alexandria database", "space_group": "R-3m", "cell": {"a": 5.488, "c": 13.327}, "sites": [["La", "6c", 0, 0, 0.3758], ["Rh", "9d", 0.5, 0, 0.5], ["Pt", "3a", 0, 0, 0]]}}, "notes_on_the_results": {"notes": ["The relaxed crystal is itself among the listed phases, one from Alexandria.", "No lower state came from starting with parallel spins."]}, "run_times": {"relaxation_and_ground_state": ["The learned potential PET-MAD, first guess at the structure, which DFT may not use (6 atoms): 10 s on 4 vCPUs (Intel Xeon).", "r²SCAN single point, 5 runs (6 atoms): from 7 s (7×7×7 k-mesh, light settings) to 14 s (9×9×9 k-mesh) on 4 vCPUs (AMD EPYC), summing to 52 s.", "r²SCAN relaxation (6 atoms, 7×7×7 k-mesh, 5 steps): 14 s on 4 vCPUs (AMD EPYC).", "r²SCAN relaxation (6 atoms, 9×9×9 k-mesh, 4 steps): 8 s on 16 vCPUs (AMD EPYC).", "r²SCAN single point with band energies (6 atoms, 432 k-points, bands at 189 k-points): 20 s on 4 vCPUs (AMD EPYC).", "r²SCAN single point with density of states (6 atoms, 243 k-points, 1,944-point k-mesh for the density of states): 17 s on 4 vCPUs (AMD EPYC).", "r²SCAN+SOC single point with density of states (6 atoms, 243 k-points, 1,944-point k-mesh for the density of states): 17 s on 16 vCPUs (AMD EPYC).", "Together these used 14 vCPU-minutes."]}}